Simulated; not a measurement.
{"formula": "C14H16F3NO2", "space_group": "P-1", "property": "effective masses", "method": {"name": "r²SCAN+rVV10 without spin–orbit coupling or phonons, as the bare bands' conductivity masses, averaged over each edge's carriers at 300 K", "program": "The DFT code and BoltzTraP2 26.3.1"}, "notes": ["A carrier's mass is the harmonic mean over directions.", "The distance to the next band is the least at one k-point, among the states within 0.1 eV of the edge.", "A density-of-states mass gives the effective density of states at 300 K, and can lie under the conductivity mass where a band isn't parabolic.", "Values are capped at 50 mₑ. A heavier mass is only rough, and the interpolation's noise can make it far too light.", "Coordinates of k are in the reciprocal axes of the conventional cell.", "The remaining notes are on the crystal's structure and ground state.", "In a crystal of molecules, the gap in r²SCAN+rVV10 was typically 35 to 45% narrower than by G₀W₀ in our tests."], "values": {"electron_mass_mₑ": 8.8, "electron_masses_by_direction_mₑ": {"at 4° from [1−10]": 4.4, "at 19° from [110]": 9.0, "normal to the ab plane": "over 50"}, "electron_density_of_states_mass_mₑ": 6.8, "effective_density_of_conduction_states_at_300_K_per_cm3": 4.5e+20, "conduction_bottom_at": "zone-boundary point k = (0.5, 0, 0)", "distance_to_the_next_conduction_band_eV": 0.05, "hole_mass_mₑ": 18, "hole_masses_by_direction_mₑ": {"at 3° from a": 7.9, "at 20° from b": 45, "at 7° from the normal to the ab plane": 50}, "hole_density_of_states_mass_mₑ": 11, "effective_density_of_valence_states_at_300_K_per_cm3": 9.6e+20, "valence_top_at": "zone-boundary point k = (0, 0, 0.5)", "distance_to_the_next_valence_band_eV": 0.01}, "structure": {"cell": {"a": 6.294, "b": 9.209, "c": 12.472, "alpha": 106.35, "beta": 99.97, "gamma": 107.68}, "sites": [["C", "2i", 0.0087, 0.3171, 0.4565], ["C", "2i", 0.1056, 0.6552, 0.9526], ["C", "2i", 0.1298, 0.7416, 0.4616], ["C", "2i", 0.2572, 0.1507, 0.8746], ["C", "2i", 0.2695, 0.1118, 0.7603], ["C", "2i", 0.3023, 0.1786, 0.245], ["C", "2i", 0.3131, 0.7714, 0.1673], ["C", "2i", 0.323, 0.7321, 0.0521], ["C", "2i", 0.3804, 0.135, 0.1359], ["C", "2i", 0.4384, 0.4706, 0.2721], ["C", "2i", 0.4363, 0.2713, 0.089], ["C", "2i", 0.4581, 0.2298, 0.9686], ["C", "2i", 0.4628, 0.4223, 0.1519], ["C", "2i", 0.4862, 0.1517, 0.7396], ["H", "2i", 0.0489, 0.3683, 0.0169], ["H", "2i", 0.0961, 0.5408, 0.8913], ["H", "2i", 0.0998, 0.7344, 0.9018], ["H", "2i", 0.0892, 0.1216, 0.8921], ["H", "2i", 0.1123, 0.0522, 0.6881], ["H", "2i", 0.125, 0.1762, 0.2256], ["H", "2i", 0.1446, 0.7414, 0.1842], ["H", "2i", 0.2432, 0.0262, 0.0691], ["H", "2i", 0.271, 0.4833, 0.273], ["H", "2i", 0.3118, 0.0969, 0.2927], ["H", "2i", 0.3895, 0.3664, 0.3983], ["H", "2i", 0.3767, 0.6458, 0.6502], ["H", "2i", 0.4254, 0.4138, 0.6705], ["H", "2i", 0.5008, 0.5183, 0.1156], ["H", "2i", 0.5019, 0.8767, 0.349], ["H", "2i", 0.5317, 0.1005, 0.1528], ["O", "2i", 0.1017, 0.6658, 0.6289], ["O", "2i", 0.2178, 0.3356, 0.4864], ["N", "2i", 0.4525, 0.3471, 0.3252], ["F", "2i", 0.0143, 0.6603, 0.3482], ["F", "2i", 0.1707, 0.9012, 0.4812], ["F", "2i", 0.3383, 0.7269, 0.4781]], "relaxed_in": "r²SCAN+rVV10", "starting_structure": "a measured one from the Crystallography Open Database"}, "ground_state": {"method": "r²SCAN+rVV10", "program": "dft", "energy_above_hull_meV_per_atom": 210, "magnetic_order": "none"}, "notes_on_the_results": {"notes": ["Electrons, whose edge lies at the zone-boundary point k = (0.5, 0, 0): 4.37 mₑ at 4° from [1−10], 9.03 at 19° from [110] and 460 normal to the ab plane, with a harmonic mean of 8.78. Their density-of-states mass, with all bands and valleys, is 6.84 mₑ. At the edge's own wavevector, the next band lies 0.18 eV higher. Among the states within 0.1 eV of the edge, that vertical distance falls to about 0.05 eV.", "The remaining notes are on the crystal's structure and ground state.", "Its volume ends 6% smaller than in the measured structure from which it began. The calculation leaves out thermal and zero-point expansion."], "on_the_method": {"known_error": "We have no test on crystals of molecules or on bands as narrow as its electrons' and holes', whose masses depend strongly on the functional, and whose real carriers often hop as small polarons."}}, "run_times": {"this_property": ["r²SCAN+rVV10 single point with band energies, 4 runs (72 atoms, 24 k-points): from 53 s (bands at 96 k-points) to 1.9 min (bands at 320 k-points) on 16 vCPUs (Intel Xeon), summing to 5.7 min.", "BoltzTraP2, band interpolation and Boltzmann transport (72 atoms, 9 bands, 114 irreducible k-points): 3 s on 4 vCPUs (AMD EPYC).", "Together these used 91 vCPU-minutes."]}}